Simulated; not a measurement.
{"formula": "ZnMn2O4", "space_group": "I4_1/amd", "property": "the optical frequencies, with the atoms that move in each", "method": {"name": "lattice dynamics at Γ, starting from the crystal as relaxed in SCAN", "program": "VASP 6.6.1", "run_in": "SCAN", "as_run": ["VASP calculated the vibrations at Γ from displacements in SCAN, for the relaxed crystal, in its magnetic order and averaged over that order's domains."], "in_general": "The harmonic frequencies at the zone centre of the primitive cell are calculated in the ground state's own method and magnetic order, for a metal or an insulator. They leave out the longitudinal shift, anharmonicity and the rest of the zone, so they can't show that a crystal is stable. Against 15 or more crystals' measurements, r²SCAN's and HSE06's highest frequency was typically 2 or 3% off, more if soft. Our DFT code gives the force constants, or VASP the forces on displaced atoms, from which our own scripts take them. The scripts impose the crystal's symmetry and the acoustic sum rule, and find the modes."}, "notes": ["VASP calculated the vibrations at Γ from displacements in SCAN, for the relaxed crystal, in its magnetic order and averaged over that order's domains."], "structure": {"origin_choice": 2, "cell": {"a": 5.694, "c": 9.222}, "sites": [["Zn", "4a", 0, 0.75, 0.125], ["Mn", "8d", 0, 0, 0.5], ["O", "16h", 0, 0.0246, 0.2544]], "relaxed_in": "SCAN", "starting_structure": "a measured one from the Crystallography Open Database"}, "values": {"lowest_optical_vibration_at_Γ_in_cm⁻¹": 127, "highest_vibration_at_Γ_without_the_longitudinal_shift_in_cm⁻¹": 675}, "notes_on_the_results": {"notes": ["Optical vibrations at Γ in cm⁻¹, each with the element that has the largest share of its kinetic energy: 127 (×2, 72% Mn), 161 (×2, 61% Mn), 170 (×2, 91% Zn), 171 (84% Zn), 177 (55% Zn), 204 (97% Mn), 223 (83% Mn), 250 (×2, 43% O), 274 (91% Mn), 284 (73% O), 293 (×2, 94% O), 311 (100% O), 357 (85% O), 362 (×2, 67% O), 367 (100% O), 382 (100% O), 383 (70% Mn), 386 (52% Mn), 453 (61% O), 477 (83% O), 483 (×2, 96% O), 503 (×2, 67% O), 532 (91% O), 592 (×2, 100% O), 604 (80% O), 615 (×2, 72% O), 636 (99% O), 663 (87% O), 675 (100% O). In a polar crystal these are the transverse frequencies.", "Each element's frequency in cm⁻¹, if one of its atoms moved in every primitive cell, all in step, with the other atoms held, as a root mean square over sites and directions: Zn 203, Mn 312 and O 466. The root mean square of all the frequencies at Γ, with the three acoustic ones as zero, is 397 cm⁻¹."]}, "run_times": {"this_calculation": ["VASP, SCAN forces in one displaced cell for Γ phonons, 16 runs (14 atoms, 5×5×5 k-mesh, spin-polarised): 8.3 to 17 min each on 16 vCPUs (AMD EPYC), summing to 3.5 h."]}}